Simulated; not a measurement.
{"formula": "RbBaYCl6", "space_group": "P-31c", "property": "Bader charges", "method": {"name": "r²SCAN+rVV10, with Bader's analysis of the density", "program": "our DFT code", "known_error": "In our tests on over 100 crystals, our DFT code's and VASP's mean charges of an element differed by 0.01 e in the median, and by about 0.3 e at most, in perchlorates, where our DFT code's match a calculation with all the electrons."}, "notes": ["A Bader charge is not an oxidation state: in a salt it's usually smaller, and in an alloy it also counts how the atoms share the space.", "Our own script averages the atoms' charges, and gives any maximum of the density on a bond between two like atoms of a non-metal or metalloid to those atoms.", "The remaining notes are on the crystal's structure and ground state.", "The gap of a halide in r²SCAN+rVV10 is typically 25 to 35% too narrow, by our tests."], "structure": {"cell": {"a": 7.643, "c": 12.353}, "sites": [["Rb", "2b", 0, 0, 0], ["Ba", "2c", "1/3", "2/3", 0.25], ["Y", "2d", "2/3", "1/3", 0.25], ["Cl", "12i", 0.0415, 0.3883, 0.6293]], "relaxed_in": "r²SCAN+rVV10", "starting_structure": "a calculated one from the Alexandria database"}, "values": {"mean_charges_e": {"Rb": 0.88, "Ba": 1.63, "Y": 2.19, "Cl": -0.78}, "mean_basin_volumes_Å3": {"Rb": 28.8, "Ba": 28.4, "Y": 13.9, "Cl": 37.5}}, "ground_state": {"method": "r²SCAN+rVV10", "program": "our DFT code", "energy_above_hull_meV_per_atom": 82, "magnetic_order": "none"}, "notes_on_the_results": {"notes": ["The basins leave out 5% of the cell, where the density is under 0.001 electrons per bohr³."]}, "run_times": {"this_property": ["Our DFT code, r²SCAN+rVV10 single point with Bader charges (18 atoms, 75 k-points): 12 s on 16 vCPUs (Intel Xeon)."]}}